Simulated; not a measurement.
{"series": "recombinative desorption, as the reaction changes (crystal: Si; face: (001)-2×1; cover of the other sites: H; site: the two atoms of one dimer; a guest atom: with one C atom in the nearest like top site that isn't bonded to the site)", "what_changes": "the reaction", "about": "These values are gathered from the members' own records, and the series may have further members that aren't given here. A pair of members is compared in the methods that have both. The methods disagree on it if two put it in opposite orders, each by more than any stated margin, and it's otherwise too close to tell if one is within that margin. Signs are counted likewise. A percentage is null where the mean size is within the margin. Agreement between methods doesn't show that they're right.", "quantities": [{"quantity": "the barrier from the lowest earlier minimum on the surface to the saddle, in eV", "methods_and_checks": ["Plane-wave PAW DFT on slabs in the DFT code, with no zero-point terms. A learned potential proposed the structures, r²SCAN+rVV10 converged them, and any other method is a single point on those. This sort of step missed our check against measurements. Against 6 measured barriers to the desorption of H₂ from Si, Ge and diamond, and of HCl and HBr from Ge, with zero-point terms added and the lowest of our mechanisms for each, r²SCAN+rVV10 was off by 0.33 eV on average (15% of their mean size), and too high in 4. On the same structures the error was 0.34 eV (15%) in HSE06-D3(BJ), 0.43 eV (19%) in rev-vdW-DF2, 0.49 eV (21%) in RPBE. Of 8 differences over 0.3 eV between those cases, r²SCAN+rVV10 had the right sign in 8, and was off by 0.63 eV (39%) on average. Most of the references rest on desorption peaks with an assumed prefactor, and are uncertain by about 15%. The largest misses, on diamond, are each for one mechanism. RPBE has no dispersion term, so can put a state that dispersion binds, as it does a large adsorbed molecule, far too high. The methods' agreement is therefore also counted without it. A value “on a cluster” is a hybrid's on the slab, corrected to the named method on a cluster that is cut from it, and so isn't independent of that hybrid's."], "members": [{"member": "Cl* + H* → HCl(g), at the two atoms of one dimer (Si–Cl and Si–H)", "note": "Its own record lists a doubt. Its saddle is very loose, or another motion's.", "r²SCAN+rVV10": 2.78, "CCSD(T) on a cluster": 2.78, "HSE06-D3(BJ)": 2.68, "rev-vdW-DF2": 2.53, "RPBE": 2.46, "ωB97M-V on a cluster": 2.84}, {"member": "H* + H* → H₂(g), at the two atoms of one dimer (Si–H and Si–H)", "r²SCAN+rVV10": 2.66, "CCSD(T) on a cluster": 2.84, "HSE06-D3(BJ)": 2.62, "rev-vdW-DF2": 2.49, "RPBE": 2.51, "ωB97M-V on a cluster": 2.83}], "agreement": {"margin": 0.03, "all methods but CCSD(T) on a cluster and RPBE and ωB97M-V on a cluster": {"on_each_member's_sign": {"agree": 2, "disagree": 0}, "on_each_pair's_order": {"agree": 1, "disagree": 0}}, "all methods": {"on_each_member's_sign": {"agree": 2, "disagree": 0}, "on_each_pair's_order": {"agree": 0, "disagree": 1}}, "HSE06-D3(BJ) against r²SCAN+rVV10": {"on_each_member's_sign": {"agree": 2, "disagree": 0}, "on_each_pair's_order": {"agree": 1, "disagree": 0}, "mean_difference": -0.07, "mean_absolute_difference_as_percent_of_the_mean_size": 2.6, "mean_absolute_difference_in_changes_between_members_as_percent_of_their_mean_size": 50.0}, "rev-vdW-DF2 against r²SCAN+rVV10": {"on_each_member's_sign": {"agree": 2, "disagree": 0}, "on_each_pair's_order": {"agree": 1, "disagree": 0}, "mean_difference": -0.21, "mean_absolute_difference_as_percent_of_the_mean_size": 7.7, "mean_absolute_difference_in_changes_between_members_as_percent_of_their_mean_size": 66.7}, "CCSD(T) on a cluster against r²SCAN+rVV10": {"on_each_member's_sign": {"agree": 2, "disagree": 0}, "on_each_pair's_order": {"agree": 0, "disagree": 1}, "mean_difference": 0.09, "mean_absolute_difference_as_percent_of_the_mean_size": 3.3, "mean_absolute_difference_in_changes_between_members_as_percent_of_their_mean_size": 150.0}, "RPBE against r²SCAN+rVV10": {"on_each_member's_sign": {"agree": 2, "disagree": 0}, "on_each_pair's_order": {"agree": 0, "disagree": 1}, "mean_difference": -0.235, "mean_absolute_difference_as_percent_of_the_mean_size": 8.6, "mean_absolute_difference_in_changes_between_members_as_percent_of_their_mean_size": 141.7}, "ωB97M-V on a cluster against r²SCAN+rVV10": {"on_each_member's_sign": {"agree": 2, "disagree": 0}, "on_each_pair's_order": {"agree": 0, "disagree": 0, "too_close_to_tell": 1}, "mean_difference": 0.115, "mean_absolute_difference_as_percent_of_the_mean_size": 4.2, "mean_absolute_difference_in_changes_between_members_as_percent_of_their_mean_size": 91.7}}}, {"quantity": "the largest rise on the whole way from the reactants to the products, any desorption included, in eV", "methods_and_checks": ["Plane-wave PAW DFT on slabs in the DFT code, with no zero-point terms. A learned potential proposed the structures, r²SCAN+rVV10 converged them, and any other method is a single point on those. This sort of step missed our check against measurements. Against 6 measured barriers to the desorption of H₂ from Si, Ge and diamond, and of HCl and HBr from Ge, with zero-point terms added and the lowest of our mechanisms for each, r²SCAN+rVV10 was off by 0.33 eV on average (15% of their mean size), and too high in 4. On the same structures the error was 0.34 eV (15%) in HSE06-D3(BJ), 0.43 eV (19%) in rev-vdW-DF2, 0.49 eV (21%) in RPBE. Of 8 differences over 0.3 eV between those cases, r²SCAN+rVV10 had the right sign in 8, and was off by 0.63 eV (39%) on average. Most of the references rest on desorption peaks with an assumed prefactor, and are uncertain by about 15%. The largest misses, on diamond, are each for one mechanism. RPBE has no dispersion term, so can put a state that dispersion binds, as it does a large adsorbed molecule, far too high. The methods' agreement is therefore also counted without it. A value “on a cluster” is a hybrid's on the slab, corrected to the named method on a cluster that is cut from it, and so isn't independent of that hybrid's."], "members": [{"member": "Cl* + H* → HCl(g), at the two atoms of one dimer (Si–Cl and Si–H)", "note": "Its own record lists a doubt.", "r²SCAN+rVV10": 3.03, "CCSD(T) on a cluster": 2.93, "HSE06-D3(BJ)": 2.98, "rev-vdW-DF2": 2.79, "RPBE": 2.5, "ωB97M-V on a cluster": 3.1}, {"member": "H* + H* → H₂(g), at the two atoms of one dimer (Si–H and Si–H)", "r²SCAN+rVV10": 2.66, "CCSD(T) on a cluster": 2.84, "HSE06-D3(BJ)": 2.62, "rev-vdW-DF2": 2.49, "RPBE": 2.51, "ωB97M-V on a cluster": 2.83}], "agreement": {"margin": 0.03, "all methods but CCSD(T) on a cluster and RPBE and ωB97M-V on a cluster": {"on_each_member's_sign": {"agree": 2, "disagree": 0}, "on_each_pair's_order": {"agree": 1, "disagree": 0}}, "all methods": {"on_each_member's_sign": {"agree": 2, "disagree": 0}, "on_each_pair's_order": {"agree": 0, "disagree": 0, "too_close_to_tell": 1}}, "HSE06-D3(BJ) against r²SCAN+rVV10": {"on_each_member's_sign": {"agree": 2, "disagree": 0}, "on_each_pair's_order": {"agree": 1, "disagree": 0}, "mean_difference": -0.045, "mean_absolute_difference_as_percent_of_the_mean_size": 1.6, "mean_absolute_difference_in_changes_between_members_as_percent_of_their_mean_size": 2.7}, "rev-vdW-DF2 against r²SCAN+rVV10": {"on_each_member's_sign": {"agree": 2, "disagree": 0}, "on_each_pair's_order": {"agree": 1, "disagree": 0}, "mean_difference": -0.205, "mean_absolute_difference_as_percent_of_the_mean_size": 7.2, "mean_absolute_difference_in_changes_between_members_as_percent_of_their_mean_size": 18.9}, "CCSD(T) on a cluster against r²SCAN+rVV10": {"on_each_member's_sign": {"agree": 2, "disagree": 0}, "on_each_pair's_order": {"agree": 1, "disagree": 0}, "mean_difference": 0.04, "mean_absolute_difference_as_percent_of_the_mean_size": 4.9, "mean_absolute_difference_in_changes_between_members_as_percent_of_their_mean_size": 75.7}, "RPBE against r²SCAN+rVV10": {"on_each_member's_sign": {"agree": 2, "disagree": 0}, "on_each_pair's_order": {"agree": 0, "disagree": 0, "too_close_to_tell": 1}, "mean_difference": -0.34, "mean_absolute_difference_as_percent_of_the_mean_size": 12.0, "mean_absolute_difference_in_changes_between_members_as_percent_of_their_mean_size": 102.7}, "ωB97M-V on a cluster against r²SCAN+rVV10": {"on_each_member's_sign": {"agree": 2, "disagree": 0}, "on_each_pair's_order": {"agree": 1, "disagree": 0}, "mean_difference": 0.12, "mean_absolute_difference_as_percent_of_the_mean_size": 4.2, "mean_absolute_difference_in_changes_between_members_as_percent_of_their_mean_size": 27.0}}}, {"quantity": "the reaction energy, in eV", "methods_and_checks": ["Plane-wave PAW DFT on slabs in the DFT code, with no zero-point terms. A learned potential proposed the structures, r²SCAN+rVV10 converged them, and any other method is a single point on those. This sort of step missed our check against measurements. Against 6 measured barriers to the desorption of H₂ from Si, Ge and diamond, and of HCl and HBr from Ge, with zero-point terms added and the lowest of our mechanisms for each, r²SCAN+rVV10 was off by 0.33 eV on average (15% of their mean size), and too high in 4. On the same structures the error was 0.34 eV (15%) in HSE06-D3(BJ), 0.43 eV (19%) in rev-vdW-DF2, 0.49 eV (21%) in RPBE. Of 8 differences over 0.3 eV between those cases, r²SCAN+rVV10 had the right sign in 8, and was off by 0.63 eV (39%) on average. Most of the references rest on desorption peaks with an assumed prefactor, and are uncertain by about 15%. The largest misses, on diamond, are each for one mechanism. RPBE has no dispersion term, so can put a state that dispersion binds, as it does a large adsorbed molecule, far too high. The methods' agreement is therefore also counted without it. A value “on a cluster” is a hybrid's on the slab, corrected to the named method on a cluster that is cut from it, and so isn't independent of that hybrid's."], "members": [{"member": "Cl* + H* → HCl(g), at the two atoms of one dimer (Si–Cl and Si–H)", "note": "Its own record lists a doubt.", "r²SCAN+rVV10": 3.03, "CCSD(T) on a cluster": 2.93, "HSE06-D3(BJ)": 2.98, "rev-vdW-DF2": 2.79, "RPBE": 2.5, "ωB97M-V on a cluster": 3.1}, {"member": "H* + H* → H₂(g), at the two atoms of one dimer (Si–H and Si–H)", "r²SCAN+rVV10": 2.18, "CCSD(T) on a cluster": 2.13, "HSE06-D3(BJ)": 2.16, "rev-vdW-DF2": 1.94, "RPBE": 1.83, "ωB97M-V on a cluster": 2.28}], "agreement": {"margin": 0.03, "all methods but CCSD(T) on a cluster and RPBE and ωB97M-V on a cluster": {"on_each_member's_sign": {"agree": 2, "disagree": 0}, "on_each_pair's_order": {"agree": 1, "disagree": 0}}, "all methods": {"on_each_member's_sign": {"agree": 2, "disagree": 0}, "on_each_pair's_order": {"agree": 1, "disagree": 0}}, "HSE06-D3(BJ) against r²SCAN+rVV10": {"on_each_member's_sign": {"agree": 2, "disagree": 0}, "on_each_pair's_order": {"agree": 1, "disagree": 0}, "mean_difference": -0.035, "mean_absolute_difference_as_percent_of_the_mean_size": 1.3, "mean_absolute_difference_in_changes_between_members_as_percent_of_their_mean_size": 3.5}, "rev-vdW-DF2 against r²SCAN+rVV10": {"on_each_member's_sign": {"agree": 2, "disagree": 0}, "on_each_pair's_order": {"agree": 1, "disagree": 0}, "mean_difference": -0.24, "mean_absolute_difference_as_percent_of_the_mean_size": 9.2, "mean_absolute_difference_in_changes_between_members_as_percent_of_their_mean_size": 0.0}, "CCSD(T) on a cluster against r²SCAN+rVV10": {"on_each_member's_sign": {"agree": 2, "disagree": 0}, "on_each_pair's_order": {"agree": 1, "disagree": 0}, "mean_difference": -0.075, "mean_absolute_difference_as_percent_of_the_mean_size": 2.9, "mean_absolute_difference_in_changes_between_members_as_percent_of_their_mean_size": 5.9}, "RPBE against r²SCAN+rVV10": {"on_each_member's_sign": {"agree": 2, "disagree": 0}, "on_each_pair's_order": {"agree": 1, "disagree": 0}, "mean_difference": -0.44, "mean_absolute_difference_as_percent_of_the_mean_size": 16.9, "mean_absolute_difference_in_changes_between_members_as_percent_of_their_mean_size": 21.2}, "ωB97M-V on a cluster against r²SCAN+rVV10": {"on_each_member's_sign": {"agree": 2, "disagree": 0}, "on_each_pair's_order": {"agree": 1, "disagree": 0}, "mean_difference": 0.085, "mean_absolute_difference_as_percent_of_the_mean_size": 3.3, "mean_absolute_difference_in_changes_between_members_as_percent_of_their_mean_size": 3.5}}}]}